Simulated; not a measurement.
{"formula": "V2O2(CN2)", "space_group": "P-3m1", "property": "relaxed structure and formation energy", "method": {"name": "r²SCAN", "program": "dft", "known_error": "On compounds other than oxides and halides in our tests, it missed measured formation enthalpies by 0.06 eV per atom and volumes by 1.6% on average. Its competing phases and elements may have used any of our builds. Put on one zero, their energies agreed within 0.13 meV per atom in nine of ten, but about one magnetic run in fifty ended in another state."}, "notes": ["A learned potential took the relaxation's first steps, and DFT finished it. No distortion of lower symmetry was looked for, except any that an order of spins or orbitals brings, so the crystal may be unstable against one.", "The hull is built from a list of measured and predicted phases of these elements, in the same method. Most of those were relaxed by a learned potential and then loosely by DFT, which in a few left the potential's cell as it was.", "In our tests the cohesive energies of 22 transition metals missed by 0.4 eV per atom on average, and a compound carries its elements' errors in proportion.", "The formation energy is relative to bcc V, graphite, O₂ molecules and N₂ molecules.", "Our list of phases has no other structure of this formula, so none was compared.", "r²SCAN can choose the wrong magnetic order, or give one to a crystal that really has none."], "caution": "Some of these results are doubtful; see the notes after them.", "values": {"formation_energy_eV_per_atom": -1.411, "energy_above_hull_meV_per_atom": 124, "cohesive_energy_eV_per_atom": 6.01, "band_gap_eV": 0.85, "gap_is_direct": false, "least_direct_gap_eV": 1.33, "density_g_per_cm3": 4.07, "volume_Å3_per_atom": 10.15, "magnetic_order": "ferromagnetic", "kind_of_order_is_decided_in_this_method": true, "net_moment_μB_per_formula_unit": 4.0, "dimensions_of_bonding": 3, "is_polar": false, "nearest_neighbours_Å": {"C–N": 1.22, "V–O": 1.97}, "neighbours": {"V": "4 O (3 at 1.97 and 1 at 2.08 Å) and 3 N at 2.29 Å", "C": "2 N at 1.22 Å (180° apart)", "O": "4 V (3 at 1.97 and 1 at 2.08 Å)", "N": "1 C at 1.22 Å and 3 V at 2.29 Å"}, "shortest_distances_of_other_pairs_Å": {"V–V": 3.26}, "lowest_mixture_of_other_formulas": [{"formula": "V4O7", "space_group": "P-1", "share_of_atoms": 0.449, "formation_energy_eV_per_atom": -2.674, "structure_is_from": "the Materials Project"}, {"formula": "VN", "space_group": "P-6m2", "share_of_atoms": 0.245, "formation_energy_eV_per_atom": -1.355, "structure_is_from": "the Materials Project"}, {"formula": "N2", "space_group": "Pa-3", "share_of_atoms": 0.163, "formation_energy_eV_per_atom": -0.016, "structure_is_from": "the Materials Project"}, {"formula": "C", "share_of_atoms": 0.143}], "energy_above_that_mixture_meV_per_atom": 124}, "structure": {"cell": {"a": 3.264, "c": 7.698}, "sites": [["V", "2d", "1/3", "2/3", 0.3273], ["C", "1a", 0, 0, 0], ["O", "2d", "1/3", "2/3", 0.597], ["N", "2c", 0, 0, 0.159]], "relaxed_in": "r²SCAN", "before_relaxation": {"source": "a calculated one from the Alexandria database", "space_group": "P-3m1", "cell": {"a": 3.342, "c": 7.773}, "sites": [["V", "2d", "1/3", "2/3", 0.326], ["C", "1a", 0, 0, 0], ["O", "2d", "1/3", "2/3", 0.598], ["N", "2c", 0, 0, 0.1586]]}}, "notes_on_the_results": {"notes": ["Through its 4 O and 3 N, V shares edges with 9 V. That count leaves out C.", "The relaxed crystal is itself among the listed phases, one from Alexandria.", "The band gap is indirect, from a point near k = (0.31, 0.27, 0.5) to A. Both edges of the gap belong to the majority spin. The least direct gap within one spin lies at a point near k = (0.17, 0, 0.27). Here k is in the reciprocal axes of the conventional cell.", "Without a U, the gap in r²SCAN of a compound with moments on an open d shell can be several times too narrow."]}, "run_times": {"relaxation_and_ground_state": ["The learned potential PET-OMat, first guess at the structure, which DFT may not use (7 atoms): 11 s on 4 vCPUs (AMD EPYC).", "r²SCAN single point, 11 runs: from 5 s (7 atoms, 243 k-points, light settings) to 13 s (14 atoms, 288 k-points, spin-polarised) on 4 vCPUs (AMD EPYC), summing to 91 s.", "r²SCAN single point, 6 runs (spin-polarised, light settings): from 6 s (14 atoms, 200 k-points) to 13 s (28 atoms, 144 k-points) on 16 vCPUs (AMD EPYC), summing to 55 s.", "r²SCAN relaxation, 2 runs (7 atoms, spin-polarised): 10 s (243 k-points, 2 steps) and 11 s (144 k-points, 7 steps) on 4 vCPUs (AMD EPYC).", "r²SCAN single point with band energies (7 atoms, 576 k-points, bands at 208 k-points, spin-polarised): 9 s on 16 vCPUs (AMD EPYC).", "r²SCAN single point with band energies, 2 runs (7 atoms, 576 k-points, spin-polarised): 13 s (bands at 69 k-points) and 13 s (bands at 21 k-points) on 4 vCPUs (AMD EPYC).", "Together these used 27 vCPU-minutes."]}}